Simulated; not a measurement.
{"formula": "Ta2AuC", "space_group": "R-3m", "property": "relaxed structure and formation energy", "method": {"name": "r²SCAN", "program": "our DFT code", "known_error": "On alloys and other crystals with few anions or none in our tests, it missed measured formation enthalpies by 0.05 eV per atom and volumes by 1.5% on average. Its competing phases and elements may have used any of our builds. Put on one zero, their energies agreed within 0.13 meV per atom in nine of ten, but about one magnetic run in fifty ended in another state."}, "notes": ["A learned potential took the relaxation's first steps, and DFT finished it. No distortion of lower symmetry was looked for, except any that an order of spins or orbitals brings, so the crystal may be unstable against one.", "The values with spin–orbit coupling rest on a further run, with no atom moved. All the others leave it out. In our tests on six compounds, our DFT code and VASP differed by 0.01 eV per atom on average in the coupling's effect on the formation energy.", "The hull is built from a list of measured and predicted phases of these elements, in the same method. Most of those were relaxed by a learned potential and then loosely by DFT, which in a few left the potential's cell as it was.", "In our tests the cohesive energies of 22 transition metals missed by 0.4 eV per atom on average, and a compound carries its elements' errors in proportion.", "The states at the Fermi level are averaged over about 0.1 eV.", "The formation energy is relative to bcc Ta, fcc Au and graphite.", "Our list of phases has no other structure of this formula, so none was compared."], "values": {"formation_energy_eV_per_atom": -0.484, "energy_above_hull_meV_per_atom": 40, "cohesive_energy_eV_per_atom": 7.22, "band_gap_eV": 0.0, "states_at_fermi_level_per_eV_per_atom": 0.48, "unenhanced_sommerfeld_coefficient_mJ_per_K2_per_mol_of_atoms": 1.13, "density_g_per_cm3": 16.06, "volume_Å3_per_atom": 14.76, "magnetic_order": "none", "formation_energy_with_spin_orbit_eV_per_atom": -0.499, "band_gap_with_spin_orbit_eV": 0.0, "states_at_fermi_level_with_spin_orbit_per_eV_per_atom": 0.48, "dimensions_of_bonding": 3, "is_polar": false, "nearest_neighbours_Å": {"Ta–C": 2.17, "Ta–Au": 2.9}, "neighbours": {"Ta": "3 C at 2.17 Å, 3 Au at 2.90 Å and 9 Ta (3 at 3.00 and 6 at 3.14 Å)", "Au": "6 Ta at 2.90 Å and 6 Au at 3.14 Å [cuboctahedron]", "C": "6 Ta at 2.17 Å [CTa₆ octahedron]"}, "lowest_mixture_of_other_formulas": [{"formula": "Ta2C", "space_group": "P-3m1", "share_of_atoms": 0.75, "formation_energy_eV_per_atom": -0.698, "structure_is_from": "the Materials Project"}, {"formula": "Au", "share_of_atoms": 0.25}], "energy_above_that_mixture_meV_per_atom": 40}, "structure": {"cell": {"a": 3.137, "c": 20.782}, "sites": [["Ta", "6c", 0, 0, 0.2241], ["Au", "3a", 0, 0, 0], ["C", "3b", 0, 0, 0.5]], "relaxed_in": "r²SCAN", "before_relaxation": {"source": "a calculated one from the Alexandria database", "space_group": "R-3m", "cell": {"a": 3.152, "c": 20.981}, "sites": [["Ta", "6c", 0, 0, 0.2238], ["Au", "3a", 0, 0, 0], ["C", "3b", 0, 0, 0.5]]}}, "notes_on_the_results": {"notes": ["Through its 3 C, Ta shares edges with 3 Ta, and corners with 9 Ta (Ta–C–Ta 93 to 180°). That count leaves out Au.", "No lower state came from starting with parallel spins."]}, "run_times": {"relaxation_and_ground_state": ["The learned potential PET-MAD, first guess at the structure, which DFT may not use (4 atoms): 13 s on 4 vCPUs (Intel Xeon).", "Our DFT code, r²SCAN single point, 4 runs (4 atoms): from 6 s (675 k-points, light settings) to 9 s (675 k-points, spin-polarised, light settings) on 4 vCPUs (AMD EPYC), summing to 29 s.", "Our DFT code, r²SCAN relaxation (4 atoms, 722 k-points, 6 steps): 12 s on 4 vCPUs (AMD EPYC).", "Our DFT code, r²SCAN relaxation (4 atoms, 4,624 k-points, 4 steps): 11 s on 16 vCPUs (AMD EPYC).", "Our DFT code, r²SCAN single point with band energies (4 atoms, 800 k-points, bands at 391 k-points): 15 s on 4 vCPUs (AMD EPYC).", "Our DFT code, r²SCAN single point with density of states (4 atoms, 2,700 k-points): 19 s on 4 vCPUs (AMD EPYC).", "Our DFT code, r²SCAN+SOC single point with density of states (4 atoms, 2,700 k-points): 16 s on 16 vCPUs (AMD EPYC).", "Together these used 13 vCPU-minutes."]}}